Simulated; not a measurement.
{"formula": "Ba2SrCaPd", "space_group": "P4/mmm", "property": "orbital make-up of the electronic states", "method": {"name": "r²SCAN, with Löwdin's projections of the states", "program": "our DFT code", "known_error": "In our tests on 61 crystals, our DFT code and VASP agreed within 0.05 eV on a centre and 1 point on a share nine times in ten, but another choice of orbitals often changes a share by 10 to 60% of itself, and typically moves a centre by 0.1 eV, or by 0.3 for an early metal's d and 0.7 for a metal's p."}, "notes": ["Our DFT code projects the states on free atoms' orbitals, made orthogonal by Löwdin's method, and our own script averages over energy, so counts and shares are approximate.", "A shell's centre is the mean energy of the middle 80% of its filled states, over all its element's atoms, and its marks are the means around their 10% and 90% points. Its count includes its share of the bonds, so a formally empty shell has one too.", "Energies are from the Fermi level, and states are counted down to −12 eV, or −17 for Ba 5p. A shell may have gaps between its marks, so its centre is a mean and needn't be a level. Weight in a distant band can pull a mark far out, and the centre too.", "Densities of states are of both spins, and are converged to about 5%, except beside narrow peaks and in dips. Those at the Fermi level are averaged over about 0.1 eV, so beside a steep edge they take in its tail.", "The rest of the states lies in shells that aren't named, such as most elements' outer s, or in no orbital, as between the atoms. Most metals' empty p shells aren't projected on, so their neighbours' counts and shares take in part of that weight.", "The empty d shells of Ba, Sr and Ca are projected on for the shares, and not for the counts.", "The d shells of Ba, Sr and Ca are wide enough to take in part of the neighbours' states, so their weight at the Fermi level can be too high.", "These states are calculated without spin–orbit coupling, which would split Ba 5p."], "values": {"filled_shells": {"Ba 5p": {"electrons_per_atom": 6.0, "centre_eV": -14.19, "lower_mark_eV": -14.3, "upper_mark_eV": -14.1}, "Pd 4d": {"electrons_per_atom": 9.7, "centre_eV": -2.89, "lower_mark_eV": -3.0, "upper_mark_eV": -2.7}}, "states_at_the_fermi_level_per_eV_per_atom": 0.78, "mean_states_per_eV_per_atom_in_ranges_from_the_fermi_level": {"−1.5 to 0 eV": 0.67, "−0.3 to 0 eV": 0.95, "0 to 0.3 eV": 0.56, "0 to 1.5 eV": 1.41}, "shares_at_the_fermi_level_percent": {"Ba 5d": 44, "Sr 4d": 23, "Ca 3d": 8, "Pd 4d": 1, "the rest": 24}, "states_at_the_fermi_level_per_eV_per_atom_of_its_element": {"Ba 5d": 0.87, "Sr 4d": 0.9, "Ca 3d": 0.3, "Pd 4d": 0.046}}, "structure": {"cell": {"a": 6.323, "c": 5.901}, "sites": [["Ba", "2e", 0, 0.5, 0.5], ["Sr", "1a", 0, 0, 0], ["Ca", "1c", 0.5, 0.5, 0], ["Pd", "1d", 0.5, 0.5, 0.5]], "relaxed_in": "r²SCAN", "starting_structure": "a calculated one from the Alexandria database"}, "ground_state": {"method": "r²SCAN", "program": "our DFT code", "energy_above_hull_meV_per_atom": 52, "magnetic_order": "none"}, "notes_on_the_results": {"notes": ["Within 1.5 eV of the Fermi level the density of states, per eV and atom and averaged over about 0.1 eV, is highest (2.04) at +1.40 eV. Within 1.5 eV of the Fermi level it is lowest (0.29) at −1.15 eV."]}, "run_times": {"this_property": ["Our DFT code, r²SCAN single point with density of states, 2 runs (5 atoms, 6×6×6 k-mesh, 11×11×11 k-mesh for the density of states): 25 to 31 s each on 4 vCPUs (AMD EPYC).", "Of these, the runs added for the analysis of the shells (methods run: r²SCAN) used 1.7 vCPU-minutes.", "Of these, the runs added for the analysis of the Fermi level (methods run: r²SCAN) used 2.1 vCPU-minutes.", "A calculation may also rest on runs that weren't added for it."]}}